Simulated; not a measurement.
{"formula": "Y2ScInS6", "space_group": "R3", "property": "point defect", "of": {"defect": "In on Sc's site"}, "method": {"name": "r²SCAN supercell at one k-point, searched from several starting structures in PBEsol, corrected for its size, and set against HSE06's band edges", "program": "VASP 6.6.1, with our DFT code for the band edges and the permittivity, and pydefect 0.10.1 for the correction"}, "notes": ["Charges from +2 to −2 were calculated, in a supercell of 50 atoms whose images lie 9.8 Å apart. There, at one mean-value k-point, away from Γ, VASP relaxed 17 defect structures with PBEsol, and then, with r²SCAN, the best at each charge that the defect held. A relaxation stops, often at its first step in the second functional, once it is predicted to gain under 4 meV more in the first or 8 meV in the second, and that gain is counted. One that runs out of steps may have up to 50 meV left. The size correction (after Kumagai and Oba) uses a static permittivity of 18 to 20 by axis.", "An electron that might trap itself beside it wasn't sought. This In has no valence electron left to give once the defect's charge is 0, so at +2 the further holes are on the host's atoms. Only the nearest neighbours are listed, so longer bonds may be left out. HSE06 often makes so wide a gap too narrow, by a few tenths of an eV or, in the widest, by over 2 eV, so levels may lie further from one edge or both than is given, and one just inside the true gap may be missed. The edges' error also passes into the formation energies of charged states, and of those with a shallow or localised carrier.", "The remaining notes are on the crystal's structure and ground state.", "The gap in r²SCAN is typically 20 to 30% too narrow, by our tests."], "caution": "Some of these results are doubtful; see the notes after them.", "structure": {"cell": {"a": 6.731, "c": 17.961}, "sites": [["Y", "3a", 0, 0, 0], ["Y", "3a", 0, 0, 0.4954], ["Sc", "3a", 0, 0, 0.6978], ["In", "3a", 0, 0, 0.2024], ["S", "9b", 0.0415, 0.348, 0.7683], ["S", "9b", 0.0427, 0.684, 0.2684]], "relaxed_in": "r²SCAN", "starting_structure": "a calculated one from the Alexandria database"}, "values": {"host_band_gap_eV": 2.65, "stable_charges": [0], "further_charges_may_be_stable": true, "transition_levels": [], "formation_energy_with_fermi_level_at_valence_band_top_eV": {"0": 0.04}, "formation_energy_with_fermi_level_in_mid_gap_eV": 0.04, "growth_for_these_energies": {"favours_the_defect": "most", "chemical_potentials_from_elements_at_0_K_eV": {"In": -1.92, "Sc": -5.53}, "in_equilibrium_with": ["the phases into which the crystal would decompose, in its place", "solid In₂S₃ from the Materials Project", "solid Y₂S₃ (structure by analogy)", "solid YSc₃S₆ from our own calculations"]}}, "ground_state": {"method": "r²SCAN", "program": "our DFT code", "energy_above_hull_meV_per_atom": 52, "magnetic_order": "none"}, "notes_on_the_results": {"notes": ["Aligned by the mean electrostatic potential, HSE06's valence-band top lies 0.36 eV below r²SCAN's, and its conduction-band bottom 0.22 eV above r²SCAN's, whose gap is 2.06 eV with the supercell's settings. Unless it is said below, a deep level stays put while those edges move, so its depth changes by that edge's shift.", "At a charge of 0, it has 6 S at 2.55 to 2.75 Å, where Sc had 6 S at 2.55 to 2.65 Å. At a charge of +2, it has 5 S at 2.48 to 2.73 Å, where Sc had 6 S at 2.55 to 2.65 Å (of which 1 S is now 3.12 Å away), and lies 0.5 Å off the site, and one S atom has moved 1.8 Å off its site, and two S have formed a bond of 2.09 Å. At a charge of +1 the defect has the localised hole. It is shared by two S, which close from 3.75 to 3.10 Å and hold 40% and 35% of its orbital.", "These energies put the crystal 52 meV per atom above its competing phases of other formulas, so it is taken as level with them, which narrows the chemical potentials' range or fixes them.", "The following capture's numbers are only for information, and aren't settled, since the energy of one of its two charges isn't. At a charge of +1 the defect can capture an electron from the conduction-band bottom, which frees 2.46 eV. The atoms then move, by 5.7 amu^½ Å in mass-weighted distance, and give 0.97 eV to phonons, so the emission peaks at 1.49 eV. Of that relaxation, 0.17 eV is the correction for the cell's size, mostly for the ions' polarisation beyond it. The motion and its forces are only those within the cell. By the forces that set off that motion, the phonons' mean energy is 21 meV, and so the Huang–Rhys factor is 45. That makes the band 0.34 eV wide at half its height in the cold, and 0.54 eV at 300 K. The two states' parabolas cross 0.57 eV up, which is the classical barrier to capture without light. Any error in HSE06's gap passes into these energies.", "A hole traps itself beside it by 0.18 eV, and in the perfect crystal by 0.15 eV, so the defect hardly binds it, and the energy and levels at a charge of +1 aren't counted. Whether a charge more positive than 0 is stable isn't known, since that turns on an energy that this method can't give.", "These numbers aren't settled, and are only for information. With the Fermi level at the valence-band top, the formation energy came out at −0.26 eV at a charge of +2 and −0.14 eV at +1. A localised carrier's energy is from an orbital of the distorted cell without it, and moves with its band edge from r²SCAN to HSE06. Counted from the valence-band top, the runs put the level (+2/+1) at 0.12 eV and the level (+1/0) at 0.18 eV.", "No growth is in equilibrium with so unstable a crystal. Its own atoms' chemical potentials are on average 0.05 eV higher than those that are used, and one element's may be many times that, which would shift the formation energies, but not the levels."], "on_the_method": {"known_error": "This sort of defect wasn't checked systematically, but donors' levels deeper than 0.1 eV were 0.4 eV from measured ones on average, and anion vacancies' 0.6 eV; formation energies were 0.5 eV off for Schottky and Frenkel pairs, nearly all in halides, and a like calculation of neutral oxygen vacancies was 0.8 eV off."}}, "run_times": {"this_property": ["Our DFT code, r²SCAN single point (10 atoms, 50 k-points): 8 s on 4 vCPUs (Intel Xeon).", "Our DFT code, HSE06 single point with band energies (10 atoms, 50 k-points, bands at 2 k-points): 43 s on 16 vCPUs (AMD EPYC).", "Our DFT code, r²SCAN single point with band energies (10 atoms, 98 k-points, bands at 4 k-points): 13 s on 4 vCPUs (Intel Xeon).", "Our DFT code, r²SCAN DFPT Γ-point phonons, permittivity and Born charges with their ground state (10 atoms, 4×4×4 k-mesh, further k-points of its own for the field's response): 39 s on 16 vCPUs (Intel Xeon).", "pydefect, finite-size charge corrections, 19 runs: 2 to 4 s each on 4 vCPUs (AMD EPYC), summing to 52 s.", "Its runs, timed or not, include those on the perfect crystal, and any on an element, but not those behind its hull of competing phases."]}}